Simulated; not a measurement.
{"formula": "La2PdZn5", "space_group": "Cmcm", "property": "Bader charges", "method": {"name": "r²SCAN, with Bader's analysis of the density", "program": "our DFT code", "known_error": "In our tests on over 100 crystals, our DFT code's and VASP's mean charges of an element differed by 0.01 e in the median, and by about 0.3 e at most, in perchlorates, where our DFT code's match a calculation with all the electrons."}, "notes": ["Sites are numbered by element in the order of the structure's list, and are given only where an element's atoms differ by 0.05 e or more.", "A Bader charge is not an oxidation state: in a salt it's usually smaller, and in an alloy it also counts how the atoms share the space.", "Our own script averages the atoms' charges, and gives any maximum of the density on a bond between two like atoms of a non-metal or metalloid to those atoms.", "Electrons between the atoms, as in an electride, count as an atom's unless the density has a maximum there."], "values": {"mean_charges_e": {"La": 1.46, "Pd": -1.21, "Zn": -0.34}, "charges_of_unlike_sites_e": {"La1": 1.52, "La2": 1.4, "Zn1": -0.15, "Zn2": -0.41, "Zn3": -0.36}, "mean_basin_volumes_Å3": {"La": 22.8, "Pd": 26.8, "Zn": 18.1}}, "structure": {"cell": {"a": 4.346, "b": 16.514, "c": 9.073}, "sites": [["La", "4a", 0, 0, 0], ["La", "4c", 0, 0.1942, 0.25], ["Pd", "4c", 0, 0.5552, 0.25], ["Zn", "4c", 0, 0.3991, 0.25], ["Zn", "8f", 0, 0.1862, 0.6119], ["Zn", "8f", 0, 0.3458, 0.5153]], "relaxed_in": "r²SCAN", "starting_structure": "a calculated one from the Alexandria database"}, "ground_state": {"method": "r²SCAN", "program": "our DFT code", "energy_above_hull_meV_per_atom": 29, "magnetic_order": "none"}, "run_times": {"this_property": ["Our DFT code, r²SCAN single point with Bader charges (16 atoms, 270 k-points): 24 s on 16 vCPUs (AMD EPYC)."]}}